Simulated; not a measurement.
{"formula": "Ta2Pd3Se8", "space_group": "Pbam", "property": "point defect", "of": {"defect": "Mo on Ta's site"}, "method": {"name": "r²SCAN supercell at one k-point, searched from several starting structures in PBEsol, corrected for its size, and set against HSE06's band edges", "program": "VASP 6.6.1, with our DFT code for the band edges and the permittivity, our DFT code for the search for higher spins, and pydefect 0.10.1 for the correction"}, "notes": ["Charges from +1 to −3 were calculated, in a supercell of 78 atoms whose images lie 10.7 Å apart. There, at one mean-value k-point, away from Γ, VASP relaxed 19 defect structures with PBEsol, and then, with r²SCAN, the best at each charge that the defect held. A relaxation stops, often at its first step in the second functional, once it is predicted to gain under 4 meV more in the first or 8 meV in the second, and that gain is counted. One that runs out of steps may have up to 50 meV left. The size correction (after Kumagai and Oba) uses a static permittivity of 11.5 to 17.7 by axis."], "caution": "Some of these results are doubtful; see the notes after them.", "values": {"host_band_gap_eV": 1.24, "stable_charges": [1, 0], "further_charges_may_be_stable": true, "transition_levels": [{"charges": "+1/0", "above_valence_band_eV": 0.8, "below_conduction_band_eV": 0.43}], "formation_energy_with_fermi_level_at_valence_band_top_eV": {"+1": -0.17, "0": 0.63, "-1": 2.01}, "formation_energy_with_fermi_level_in_mid_gap_eV": 0.45, "growth_for_these_energies": {"favours_the_defect": "most", "chemical_potentials_from_elements_at_0_K_eV": {"Mo": -1.84, "Ta": -2.98}, "in_equilibrium_with": ["solid PdSe from the Materials Project", "solid MoSe₂ from the Materials Project", "solid PdSe₂ from the Materials Project"]}, "unpaired_electrons": {"+1": 0, "0": 1}, "capture_of_a_carrier": {"charge_before": 0, "captures": "hole", "zero_phonon_line_eV": 0.8, "relaxation_energy_eV": 0.05, "mean_phonon_energy_meV": null, "huang_rhys_factor": null, "classical_barrier_to_nonradiative_capture_eV": null, "emission_peak_if_radiative_eV": 0.75, "emission_width_at_300_K_eV": 0.12}}, "structure": {"cell": {"a": 11.053, "b": 15.456, "c": 3.583}, "sites": [["Pd", "2a", 0, 0, 0], ["Pd", "4g", 0.1406, 0.2782, 0], ["Ta", "4h", 0.2007, 0.8769, 0.5], ["Se", "4g", 0.0322, 0.8434, 0], ["Se", "4g", 0.2223, 0.9996, 0], ["Se", "4h", 0.0679, 0.3759, 0.5], ["Se", "4h", 0.2334, 0.7134, 0.5]], "relaxed_in": "r²SCAN", "starting_structure": "a calculated one from the Materials Project"}, "ground_state": {"method": "r²SCAN", "program": "our DFT code", "energy_above_hull_meV_per_atom": 0, "magnetic_order": "none"}, "notes_on_the_results": {"notes": ["Aligned by the mean electrostatic potential, HSE06's valence-band top lies 0.27 eV below r²SCAN's, and its conduction-band bottom 0.18 eV above r²SCAN's, whose gap is 0.79 eV with the supercell's settings. These values leave out spin–orbit coupling, which narrows the ground state's gap by 0.02 eV. Unless it is said below, a deep level stays put while those edges move, so its depth changes by that edge's shift.", "No negative state was found to be stable in the gap (though the crossing (0/−1) lies only 0.14 eV inside the conduction band).", "At a charge of +1, it has 6 Se at 2.50 to 2.59 Å and 2 Pd at 2.93 Å, where Ta had 6 Se at 2.55 to 2.64 Å and 2 Pd at 2.93 Å. At a charge of 0, with one unpaired electron and 77% of the atoms' spin on one Mo, it has 6 Se at 2.52 to 2.59 Å and 2 Pd at 2.97 Å, where Ta had 6 Se at 2.55 to 2.64 Å and 2 Pd at 2.93 Å.", "Where a closed shell's last filled and first empty orbitals lay close in energy and were at least partly localised, our DFT code relaxed it in r²SCAN both without spin and as a triplet. For the charge of −1, where they lay 0.08 eV apart, the triplet was then relaxed in VASP too, and there it lies 0.29 eV lower than the closed shell once the spread carriers have moved with the band edges (0.12 eV lower before), and so takes its place. No state with opposed spins and no net moment was sought.", "At a charge of 0 the defect can capture a hole from the valence-band top, which frees 0.80 eV. The atoms then move, by 1.3 amu^½ Å in mass-weighted distance, and give 0.05 eV to phonons, so the emission peaks at 0.75 eV. They relax too little within the cell for the phonons' energy to be told from noise, but by a classical estimate the band is 0.12 eV wide at half its height at 300 K. As it came, that energy is 20 meV, for a Huang–Rhys factor of 2.8, which is only for information. The two states' parabolas cross 2.6 eV up, which is the classical barrier to capture without light. Any error in HSE06's gap passes into these energies. This isn't the light of a transition within Mo's own d or f shells, which wasn't calculated. With so little relaxation the barrier can't be told from noise either. In our tests in GaN, this method's emission peaks were 0.15 to 0.9 eV too low.", "Where Mo has a partly filled d or f shell, its levels are less sure, since r²SCAN misplaces such a shell. At a charge of −1 the extra electrons spread widely from each of the search's usual starting structures that settled in PBEsol, whose conduction band lies too low. So four distorted starting structures were relaxed again at a k-point where that band lies 0.41 eV higher. None gave a settled structure with those electrons localised in the gap. The triplet at that charge comes from a separate test. A DX centre isn't ruled out.", "With the Fermi level less than 0.17 eV above the valence-band top its energy is below zero, so it would form until it had pushed the Fermi level back.", "At a charge of −1, where it isn't stable, the last carriers may be the band's own, which only so small a cell holds near the defect. Only the nearest neighbours are listed, so longer bonds may be left out.", "The remaining notes are on the crystal's structure and ground state.", "At its size, the gap in r²SCAN is typically 20 to 40% too narrow, by our tests, and can be under half the real one."], "on_the_method": {"known_error": "Twenty donors' levels were 0.15 eV from measured ones on average, but the seven deeper than 0.1 eV were 0.4 off and the worst 1.4; formation energies were 0.5 eV off for Schottky and Frenkel pairs, nearly all in halides, and a like calculation of neutral oxygen vacancies was 0.8 eV off."}}, "run_times": {"this_property": ["Our DFT code, r²SCAN single point (26 atoms, 20 k-points): 28 s on 4 vCPUs (AMD EPYC).", "Our DFT code, HSE06 single point with band energies (26 atoms, 24 k-points, bands at 5 k-points): 6.0 min on 32 vCPUs (AMD EPYC).", "Our DFT code, HSE06 single point (26 atoms, 24 k-points): 4.1 min on 32 vCPUs (AMD EPYC).", "Our DFT code, r²SCAN single point with band energies (26 atoms, 32 k-points, bands at 4 k-points): 44 s on 4 vCPUs (AMD EPYC).", "Our DFT code, r²SCAN DFPT Γ-point phonons, permittivity and Born charges with their ground state (26 atoms, 40 k-points, 144-point k-mesh for the density and further k-points of its own for the field's response): 18 s on one H100 GPU.", "pydefect, finite-size charge corrections, 28 runs: 2 to 5 s each on 4 vCPUs, summing to 69 s.", "Our DFT code, r²SCAN relaxation of a supercell's atoms, to compare its spins (78 atoms, 1 k-point, 2 steps): 7.4 min on 4 vCPUs (Intel Xeon).", "Our DFT code, r²SCAN relaxation of a supercell's atoms, to compare its spins (78 atoms, 1 k-point, spin-polarised, 3 steps): 2.1 min on 16 vCPUs (Intel Xeon).", "Its runs, timed or not, include those on the perfect crystal, and any on an element, but not those behind its hull of competing phases."]}}